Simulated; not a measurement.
{"formula": "Mg4PdGa3", "space_group": "P4/mmm", "property": "plasma frequency and Fermi velocity", "method": {"name": "r²SCAN", "program": "The DFT code and BoltzTraP2 26.3.1", "known_error": "In our tests on 28 metals, its plasma frequencies missed the measured ones by 13% in the median and were mostly too high, most of all in the magnets Fe and FeSn, at 1.7 and 2.6 times the measured."}, "notes": ["BoltzTraP2 interpolated the bands from 6090 irreducible k-points. The sums over the Fermi surface are at 300 K, without spin–orbit coupling. The plasma frequency is Drude's, unscreened. All electrons are taken to have one mean free path λ, which isn't calculated. Correlations that make electrons heavier are left out."], "values": {"plasma_frequency_eV": 7.45, "rms_fermi_velocity_1e5_m_per_s": 10.6, "resistivity_times_mean_free_path_1e-16_ohm_m2": 10.0, "lowest_plasma_frequency_eV": 7.39, "highest_plasma_frequency_eV": 7.48, "resistivity_times_mean_free_path_along_best_axis_1e-16_ohm_m2": 9.86, "resistivity_times_mean_free_path_along_worst_axis_1e-16_ohm_m2": 10.3}, "structure": {"cell": {"a": 4.627, "c": 6.59}, "sites": [["Mg", "4i", 0, 0.5, 0.2391], ["Pd", "1a", 0, 0, 0], ["Ga", "1b", 0, 0, 0.5], ["Ga", "1c", 0.5, 0.5, 0], ["Ga", "1d", 0.5, 0.5, 0.5]], "relaxed_in": "r²SCAN", "starting_structure": "a calculated one from the Alexandria database"}, "ground_state": {"method": "r²SCAN", "program": "dft", "energy_above_hull_meV_per_atom": 63, "magnetic_order": "none"}, "notes_on_the_results": {"notes": ["The plasma frequency is 7.48 eV in the ab plane and 7.39 along c, with a root mean square of 7.45. On their own k-mesh, these sums have 0.33 states per eV and atom at the Fermi level.", "The resistivity times λ is 9.86 × 10⁻¹⁶ Ω m² in the ab plane and 10.3 along c, with a harmonic mean of 10.0.", "The remaining notes are on the crystal's structure and ground state.", "Another structure of this formula, one from Alexandria in space group Pmm2, lies 31 meV per atom below the crystal."]}, "run_times": {"this_property": ["r²SCAN single point with band energies, 2 runs (8 atoms, 288 k-points): 13 s (bands at 60 k-points) and 17 s (bands at 144 k-points) on 4 vCPUs (Intel Xeon).", "r²SCAN single point with band energies, 11 runs (8 atoms, 288 k-points): from 6 s (bands at 320 k-points) to 43 s (bands at 2,030 k-points) on 16 vCPUs, summing to 4.0 min.", "BoltzTraP2, band interpolation and Boltzmann transport, 5 runs (8 atoms): from 10 s (5 bands, 60 irreducible k-points) to 38 s (6 bands, 2,250 irreducible k-points) on 4 vCPUs (Intel Xeon), summing to 85 s.", "BoltzTraP2, band interpolation and Boltzmann transport (8 atoms, 6 bands, 6,090 irreducible k-points): 3.3 min on 32 vCPUs (Intel Xeon).", "Together these used 2.9 vCPU-hours."]}}